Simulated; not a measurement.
{"formula": "Pd3Zn2In2", "space_group": "C2/m", "property": "plasma frequency and Fermi velocity", "method": {"name": "r²SCAN", "program": "The DFT code and BoltzTraP2 26.3.1", "known_error": "In our tests on 28 metals, its plasma frequencies missed the measured ones by 13% in the median and were mostly too high, most of all in the magnets Fe and FeSn, at 1.7 and 2.6 times the measured."}, "notes": ["BoltzTraP2 interpolated the bands from 494 irreducible k-points. The sums over the Fermi surface are at 300 K, without spin–orbit coupling. The plasma frequency is Drude's, unscreened. All electrons are taken to have one mean free path λ, which isn't calculated. Correlations that make electrons heavier are left out."], "caution": "The crystal's structure or ground state is in some doubt; see the notes after the results.", "structure": {"cell": {"a": 7.781, "b": 4.531, "c": 7.762, "beta": 122.31}, "sites": [["Pd", "2a", 0, 0, 0], ["Pd", "4i", 0.1809, 0, 0.7111], ["Zn", "4i", 0.212, 0, 0.3964], ["In", "4i", 0.4161, 0, 0.1577]], "relaxed_in": "r²SCAN", "starting_structure": "a calculated one from the Alexandria database"}, "values": {"plasma_frequency_eV": 6.56, "rms_fermi_velocity_1e5_m_per_s": 9.23, "resistivity_times_mean_free_path_1e-16_ohm_m2": 11.0, "lowest_plasma_frequency_eV": 5.6, "highest_plasma_frequency_eV": 7.36, "resistivity_times_mean_free_path_along_best_axis_1e-16_ohm_m2": 9.16, "resistivity_times_mean_free_path_along_worst_axis_1e-16_ohm_m2": 13.5}, "ground_state": {"method": "r²SCAN", "program": "dft", "energy_above_hull_meV_per_atom": 82, "magnetic_order": "none"}, "notes_on_the_results": {"notes": ["The plasma frequency is 7.36 eV along b, 6.58 at 11° from a and 5.60 at 11° from the normal to the ab plane, with a root mean square of 6.56. On their own k-mesh, these sums have 0.32 states per eV and atom at the Fermi level.", "The resistivity times λ is 9.16 × 10⁻¹⁶ Ω m² along b, 11.1 at 8° from a and 13.5 at 8° from the normal to the ab plane, with a harmonic mean of 11.0.", "The remaining notes are on the crystal's structure and ground state.", "The crystal's relaxation moved far from the starting structure."]}, "run_times": {"this_property": ["r²SCAN single point with band energies, 3 runs (7 atoms, 360 k-points): from 13 s (bands at 172 k-points) to 25 s (bands at 494 k-points) on 16 vCPUs (Intel Xeon), summing to 55 s.", "BoltzTraP2, band interpolation and Boltzmann transport, 2 runs (7 atoms, 5 bands): 12 s (172 irreducible k-points) and 12 s (494 irreducible k-points) on 4 vCPUs (AMD EPYC).", "Together these used 16 vCPU-minutes."]}}